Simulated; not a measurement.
{"formula": "BaSr2IrO5", "space_group": "Immm", "property": "band gap", "method": {"name": "HSE06, without phonons or spin–orbit coupling", "program": "The DFT code (and the DFT code for the ground state's spin–orbit coupling)", "known_error": "In our one test on a magnet of a 4d or 5d metal HSE06's gap was about 2 eV wider than the measured one, and in 44 magnetic insulators of 3d metals it missed by 0.7 eV on average."}, "notes": ["Whether the gap is direct is judged in the zone of the magnetic cell, which is 4 times as large as the crystal's primitive cell and folds its bands.", "HSE06 with spin–orbit coupling isn't set up here for magnets.", "Spin–orbit coupling, which is left out, may change this gap.", "An atomic sphere holds only a third to three quarters of a 4d or 5d ion's spin.", "The remaining notes are on the crystal's structure and ground state.", "The ground state's two gaps alone don't show whether spin–orbit coupling has inverted the bands.", "The magnetic orders were compared without spin–orbit coupling, which is strong on Ir, and can change which is lowest.", "r²SCAN can choose the wrong magnetic order, or give one to a crystal that really has none."], "caution": "Some of these results are doubtful; see the notes after them.", "structure": {"cell": {"a": 3.839, "b": 6.001, "c": 11.876}, "sites": [["Ba", "2a", 0, 0, 0], ["Sr", "4j", 0.5, 0, 0.2857], ["Ir", "2c", 0.5, 0.5, 0], ["O", "2d", 0.5, 0, 0.5], ["O", "8l", 0, 0.2355, 0.3722]], "relaxed_in": "r²SCAN", "starting_structure": "a calculated one, made by putting other elements into a structure from the Materials Project or the Crystallography Open Database and relaxing it with the learned potential PET-OMat"}, "values": {"band_gap_eV": 1.34, "gap_type": "indirect, but nearly direct", "least_direct_gap_eV": 1.35, "band_gap_with_spin_orbit_eV": null, "sizes_of_the_largest_moments_within_atomic_spheres_μB": {"Ir": 0.41, "O": 0.26}}, "ground_state": {"method": "r²SCAN", "program": "The DFT code, and the DFT code for spin–orbit coupling, in r²SCAN's locally collinear form", "energy_above_hull_meV_per_atom": 6, "band_gap_eV": 0.3, "band_gap_with_spin_orbit_eV": 0.23, "magnetic_order": "antiferromagnetic"}, "notes_on_the_results": {"notes": ["HSE06's state is the lower of two that were found with the d or f orbitals filled differently, by 4 meV per atom.", "HSE06 can hold up moments and open a false gap in a compound of a 4d or 5d metal that is really a metal, as many ruthenates and molybdates are.", "The remaining notes are on the crystal's structure and ground state.", "In its magnetic order, a distortion shifts atoms by up to 0.01 Å, which is averaged out in the structure that is given.", "The two runs' gaps are 0.23 eV with the coupling and 0.31 eV without it. The gap with the coupling is given as it stands, so its difference from the ground state's own gap includes the change of PAW data. The run with the coupling was started afresh, and also from larger moments. The starts ended within 0.1 meV per atom of each other, and the first is given.", "With spin–orbit coupling, Ir's spin density can point many ways within each atom, and r²SCAN has no unique form for that. The run with it takes the locally collinear form, which follows the spin's direction at each point. The gap and Ir's spin can depend strongly on that choice, and on the code. The projected form, which is the DFT code's default and takes only the spin along one axis, tends to give narrower gaps, and the multicollinear form wider ones. None is known to be the most accurate."]}, "run_times": {"this_property": ["HSE06 single point with band energies (36 atoms, 18 k-points, bands at 14 k-points, spin-polarised): 2.0 min on 32 vCPUs (AMD EPYC).", "PBEsol+U single point, 6 runs (36 atoms, 8 k-points, spin-polarised): 21 to 34 s each on 4 vCPUs (AMD EPYC), summing to 2.5 min.", "PBEsol+U search for the lowest filling of the orbitals (36 atoms, 8 k-points, spin-polarised, light settings): 8.1 min on 4 vCPUs (AMD EPYC).", "HSE06 single point with band energies, 2 runs (36 atoms, 18 k-points, bands at 14 k-points, spin-polarised): 18 to 21 min each on 32 vCPUs (AMD EPYC).", "Together these used 22 vCPU-hours."]}}